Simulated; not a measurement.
{"title": "Ligand's removal by adsorbed hydrogen, on bare Ta(110): first HCl dissociates at a bond to H; and in this step the two parts join again and leave", "sort": "ligand's removal by adsorbed hydrogen", "process": "Steps of this sort occur in the reducing step of a metal's deposition. These molecules and this surface are one of many combinations that were calculated for comparison, and need not be a working process.", "equation": "Cl* + H* → HCl", "notation": "A star marks what is bound to the surface.", "surface": "bare Ta(110), carrying the product of HCl → Cl* + H*", "molecules": ["HCl, hydrogen chloride"], "series": [{"series": "on several surfaces: first HCl dissociates at a bond to H; and in this step the two parts join again and leave", "what_changes": "the surface", "here": "bare Ta(110)"}, {"series": "on bare Ta(110): first HL dissociates at a bond to H; and in this step the two parts join again and leave", "what_changes": "the ligand L", "here": "Cl"}], "method": {"slab": "The slab was cut from the bulk crystal, with 4 atomic layers. The lowest 2 are held at the bulk's places. The cell has r²SCAN+rVV10's own lattice constants. For this record DFT relaxed all but the 32 held atoms of the slab's 66 (Ta₆₄HCl), in a periodic cell of 11.41 by 11.41 Å at 109° (1.23 nm²) that is 22.5 Å high.", "dft": "Plane-wave PAW DFT in our DFT code, with a cutoff of 510 eV (around which the plane waves fade out), a 3×3 mesh of k-points shifted from Γ by 0.5 and 0.5 of a step, Gaussian smearing of 0.2 eV and a dipole correction. Each gas is one molecule in a box, at the same cutoff. Structures were converged on r²SCAN+rVV10's own forces, to 0.03 eV/Å unless a doubt says otherwise, by our optimiser, in which a learned potential only chooses the next point. Each energy is then a single point with a search for lower electronic states, magnetic ones included. The values in rev-vdW-DF2 and RPBE are such single points on r²SCAN+rVV10's structures, and not those methods' own minima or saddles. RPBE has no dispersion term, so can put a state that dispersion binds, as it does a large adsorbed molecule, far too high.", "search": "Paths were searched with the potential PET-MAD (PET-MAD-S 1.6, learned from r²SCAN without spin), with D3(BJ) added. From 1 choice of reacting atoms it relaxed 160 poses with the bonds half made, tried to climb from 3 of them to saddles, and drove the bonds from 20 other starts, and found 20 paths, repeats included. A second learned potential made 67 further searches for saddles. One of the lowest paths was then tried in DFT. A lower path, or another reaction altogether, may exist.", "zero_point_terms": "They are harmonic, from the vibrations of 7 atoms at and around the reacting bonds, with all the others held. Each is for r²SCAN+rVV10's own states, and needn't suit a method whose value is between others.", "warnings": "The optimiser's points go through the program's interface for dynamics, which can warn of a trajectory's energy whenever the search jumps to an unrelated structure. A real change of electronic state at a given structure shows against its single point, and is then listed as a doubt."}, "known_errors": ["Too few measurements were found to check this sort of step. Against the barrier to H₂'s desorption from Cu(111), derived from experiments, r²SCAN+rVV10 was 0.10 eV too high (11% of its size). On the same structures the error was 0.01 eV (1%) in rev-vdW-DF2, 0.01 eV (1%) in RPBE.", "In 97 random steps of this kind, searched with one potential, a second search with twice the tries found a path more than 0.1 eV lower, or one with no barrier, in 16, where barriers averaged 0.9 eV. Three slower ones hadn't ended, and neither search can find a mechanism that wasn't among its routes.", "On our structures, mostly of non-metals, VASP's single points repeated 133 of r²SCAN+rVV10's barriers to 0.008 eV on average (1% of their mean size), and 159 reaction energies to 0.012 eV (1%). A finer k-mesh moved such values by under 0.01 eV on average (under 1%), and by 0.17 eV at most.", "Energies are electronic ones, extrapolated to no smearing, with no zero-point, thermal or entropy terms and no spin–orbit coupling. They hold for this slab and coverage, and the slab's size wasn't varied for this case."], "doubts": ["Some of these results are doubtful; see the notes after them."], "reacting_bonds": {"site_and_mechanism": "from neighbouring sites", "bonds_to_form": ["H66–Cl65"], "bonds_free_to_break_or_stay": ["H66–Ta50", "H66–Ta54", "H66–Ta55", "Cl65–Ta50", "Cl65–Ta51", "Cl65–Ta62"]}, "outcome": "No saddle was found. The atoms were dragged into the product's bonding, and fell out of it when they were let go. So as far as it was followed, the step needs only the rise to the products apart. The rest of the way to the gas wasn't calculated.", "values": [{"quantity": "rise with no saddle", "definition": "The energy of the products apart less that of the surface before the step. r²SCAN+rVV10 found no saddle on the way. The other methods didn't test for one.", "eV": {"r²SCAN+rVV10": 3.97, "rev-vdW-DF2": 3.46, "RPBE": 2.87}, "agreement": "The slab's 2 methods with dispersion span 0.51 eV, or 13% of r²SCAN+rVV10's value.", "zero_point_term_to_add_eV": {"r²SCAN+rVV10": -0.04}}, {"quantity": "reaction energy", "definition": "The energy of the products apart less that of the surface before the step. It's negative where the step releases energy. The surface after was relaxed from this path's end, and may not be in its lowest form.", "eV": {"r²SCAN+rVV10": 3.97, "rev-vdW-DF2": 3.46, "RPBE": 2.87}, "agreement": "The slab's 2 methods with dispersion agree on the sign, and span 0.51 eV, or 13% of r²SCAN+rVV10's value. RPBE, without dispersion, has the same sign as r²SCAN+rVV10.", "zero_point_term_to_add_eV": {"r²SCAN+rVV10": -0.04}}], "notes": ["A separate search over sites and conformers found no product of this equation alone that lies more than 0.05 eV below this path's."], "states": {"about": "All of these are r²SCAN+rVV10's, unless a key names another method. An atom's number is its place in the cell, and a bonded neighbour is any atom within about 1.3 times the sum of the covalent radii, which at a saddle can be a mere contact. Energies count from the surface before the step, with any arriving gas far away. Stiff vibrations are the harmonic ones above 1300 cm⁻¹, of the atoms around the reacting bonds alone. Where a molecule has no bound empty level, its LUMO is a state of its box. A d band's centre is taken from 10 eV below the Fermi level to 5 eV above. The dipole is the whole cell's, and is positive where its positive end is on top.", "in_order": [{"state": "the surface before the step", "is": "a minimum", "energy_eV": 0.0, "lengths_Å": {"H66–Cl65": 3.25, "H66–Ta50": 2.03, "H66–Ta54": 2.01, "H66–Ta55": 2.06, "Cl65–Ta50": 2.7, "Cl65–Ta51": 2.53, "Cl65–Ta62": 2.54}, "bonded_neighbours_Å": {"Ta50": "H66 2.03, Cl65 2.70, 10 Ta at 2.81 to 3.31", "Ta51": "Cl65 2.53, 10 Ta at 2.78 to 3.49", "Ta54": "H66 2.01, 10 Ta at 2.76 to 3.33", "Ta55": "H66 2.06, 10 Ta at 2.77 to 3.30", "Ta62": "Cl65 2.54, 10 Ta at 2.79 to 3.49", "Cl65": "Ta51 2.53, Ta62 2.54, Ta50 2.70", "H66": "Ta54 2.01, Ta50 2.03, Ta55 2.06"}, "bader_charges_e": {"Ta50": 0.3, "Ta51": 0.1, "Ta54": 0.1, "Ta55": 0.1, "Ta62": 0.06, "Cl65": -0.72, "H66": -0.6}, "work_function_eV": 4.82, "d_band_centres_from_the_fermi_level_eV": {"Ta50": 0.57, "Ta51": 0.55, "Ta54": 0.51, "Ta55": 0.54, "Ta62": 0.56}, "dipole_e_Å": 0.15}, {"state": "the path's start", "is": "a minimum", "energy_eV": 0.0, "lengths_Å": {"H66–Cl65": 3.23, "H66–Ta50": 2.03, "H66–Ta54": 2.0, "H66–Ta55": 2.06, "Cl65–Ta50": 2.69, "Cl65–Ta51": 2.53, "Cl65–Ta62": 2.54}}, {"state": "the path's end", "is": "no minimum, but the point to which the atoms were dragged", "energy_eV": 3.77, "lengths_Å": {"H66–Cl65": 1.29, "H66–Ta50": 3.32, "H66–Ta54": 3.6, "H66–Ta55": 3.39, "Cl65–Ta50": 4.46, "Cl65–Ta51": 4.44, "Cl65–Ta62": 5.7}}, {"state": "the surface after the step", "is": "a minimum", "bonded_neighbours_Å": {"Ta50": "10 Ta at 2.78 to 3.30", "Ta51": "10 Ta at 2.77 to 3.30", "Ta54": "10 Ta at 2.77 to 3.29", "Ta55": "10 Ta at 2.78 to 3.29", "Ta62": "10 Ta at 2.78 to 3.29"}, "bader_charges_e": {"Ta50": -0.13, "Ta51": -0.13, "Ta54": -0.13, "Ta55": -0.13, "Ta62": -0.13}, "work_function_eV": 4.98, "dipole_e_Å": 0.04}, {"state": "the leaving gas", "is": "a molecule of HCl", "lengths_Å": {"H66–Cl65": 1.28}, "stiff_vibrations_per_cm": [2971], "bonded_neighbours_Å": {"Cl65": "H66 1.28", "H66": "Cl65 1.28"}, "bader_charges_e": {"Cl65": -0.29, "H66": 0.29}, "homo_lumo_gap_eV": {"r²SCAN+rVV10": 7.77}}]}, "structures": {"about": "Positions in Å of the reacting groups and the atoms that hold them, with the vacuum along +z. The slab is periodic in its plane, so two bonded atoms may be printed a cell apart. The minima and saddles are r²SCAN+rVV10's.", "the path's start": "Ta50 2.89 8.06 12.96; Ta51 1.91 10.87 12.92; Ta54 5.73 8.03 12.88; Ta55 4.76 10.73 12.91; Ta62 -0.04 7.99 12.93; Cl65 1.24 9.24 14.74; H66 4.37 9.01 13.98", "the surface after the step": "Ta50 2.85 8.07 12.89; Ta51 1.90 10.76 12.88; Ta54 5.71 8.07 12.88; Ta55 4.75 10.76 12.89; Ta62 0.00 8.07 12.89"}, "notes_on_the_results": {"doubts": ["The program warned of the electronic state or energy of the path's end (density in vacuum)."]}, "run_times": ["search for the lowest product with the learned potential PET-MAD and D3(BJ), 2 runs (66 atoms): 87 to 147 s each on 16 vCPUs (AMD EPYC).", "first guesses at the step's saddles with the learned potential PET-MAD and D3(BJ), 2 runs (66 atoms): 161 to 204 s each on 16 vCPUs (AMD EPYC).", "relaxations with a learned potential, and not DFT, 2 runs (64 to 66 atoms): 5 to 24 s each on one shared H100.", "checks of the proposed structures with the learned potential PET-MAD and D3(BJ), 2 runs (66 atoms): 20 to 21 s each on 8 vCPUs (AMD EPYC, Intel Xeon).", "r²SCAN+rVV10 relaxation in our DFT code, with the learned potential PET-MAD choosing the steps, 8 runs (64 to 66 atoms): 165 to 917 s each on 16 vCPUs (AMD EPYC, Intel Xeon, Intel Xeon Platinum 8375C).", "r²SCAN+rVV10 single point in our DFT code, with a search for lower electronic states, 10 runs (64 to 66 atoms): 1,048 to 2,989 s each on 16 vCPUs (AMD EPYC, Intel Xeon, Intel Xeon 6975P-C).", "r²SCAN+rVV10 relaxation of a molecule in our DFT code, with the learned potential PET-MAD choosing the steps, 2 runs (2 atoms): 10 to 23 s each on 8 vCPUs (AMD EPYC).", "r²SCAN+rVV10 single point of a molecule in our DFT code, with a search for lower electronic states, 2 runs (2 atoms): 14 to 22 s each on 8 vCPUs (AMD EPYC).", "search for the step's paths with the learned potential PET-MAD and D3(BJ) (66 atoms): 269 s on 16 vCPUs (Intel Xeon).", "searches for saddles and their ends with a learned potential, and not DFT, 2 runs (66 atoms): 4 to 19 s each on one shared H100.", "r²SCAN+rVV10 search for saddles and their ends in our DFT code, with the learned potential PET-MAD choosing the steps (66 atoms): 6,122 s on 16 vCPUs (Intel Xeon).", "rev-vdW-DF2 single point of a molecule in our DFT code, with a search for lower electronic states (2 atoms): 17 s on 8 vCPUs (Intel Xeon).", "RPBE single point of a molecule in our DFT code, with a search for lower electronic states (2 atoms): 7 s on 8 vCPUs (AMD EPYC 9755).", "rev-vdW-DF2 single point in our DFT code, with a search for lower electronic states, 2 runs (64 to 66 atoms): 770 to 814 s each on 16 vCPUs (AMD EPYC 9755, Intel Xeon).", "RPBE single point in our DFT code, with a search for lower electronic states, 2 runs (64 to 66 atoms): 906 to 965 s each on 16 vCPUs (AMD EPYC 9755).", "r²SCAN+rVV10 force constants by finite differences in our DFT code, 2 runs (64 to 66 atoms): 2,033 to 3,500 s each on 16 vCPUs (Intel Xeon).", "r²SCAN+rVV10 force constants by finite differences in our DFT code (2 atoms): 29 s on 8 vCPUs (AMD EPYC 9755)."]}